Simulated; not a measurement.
{"formula": "TaMnRuSn", "space_group": "F-43m", "property": "effective masses", "method": {"name": "r²SCAN without spin–orbit coupling or phonons, as the bare bands' conductivity masses, averaged over each edge's carriers at 300 K", "program": "The DFT code and BoltzTraP2 26.3.1", "known_error": "We have no test on the edges of a gap that may lie between d levels, whose masses depend strongly on the functional."}, "notes": ["The distance to the next band is the least at one k-point, among the states within 0.1 eV of the edge.", "Spin–orbit coupling on its heavy atoms can change the masses markedly.", "Spin–orbit coupling splits a degenerate valence top, and in our tests on nine cubic crystals made the holes' density-of-states mass 1.8 times lighter.", "The remaining notes are on the crystal's structure and ground state.", "In an intermetallic compound, boride, carbide or silicide of a transition metal, the gap in r²SCAN can be too wide as well as too narrow."], "caution": "Some of these results are doubtful; see the notes after them.", "structure": {"cell": {"a": 6.237}, "sites": [["Ta", "4a", 0, 0, 0], ["Mn", "4c", 0.25, 0.25, 0.25], ["Ru", "4d", 0.75, 0.75, 0.75], ["Sn", "4b", 0.5, 0.5, 0.5]], "relaxed_in": "r²SCAN", "starting_structure": "a calculated one from the Open Quantum Materials Database"}, "values": {"electron_mass_mₑ": 0.35, "electron_density_of_states_mass_mₑ": 0.73, "effective_density_of_conduction_states_at_300_K_per_cm3": 1.6e+19, "conduction_bottom_at": "X", "distance_to_the_next_conduction_band_eV": 0.4, "hole_mass_mₑ": 0.46, "hole_density_of_states_mass_mₑ": 0.91, "effective_density_of_valence_states_at_300_K_per_cm3": 2.2e+19, "valence_top_at": "Γ", "distance_to_the_next_valence_band_eV": 0.0}, "ground_state": {"method": "r²SCAN", "program": "dft", "energy_above_hull_meV_per_atom": 93, "magnetic_order": "none"}, "notes_on_the_results": {"notes": ["Three bands meet at the valence top.", "The gap of these bands, 0.17 eV, is well under HSE06's with spin–orbit coupling, 0.65, but HSE06 can overstate the gaps of such compounds, so either may be the nearer."]}, "run_times": {"this_property": ["r²SCAN single point with band energies, 6 runs (4 atoms, 7×7×7 k-mesh): from 6 s (bands at 88 k-points) to 14 s (bands at 320 k-points) on 4 vCPUs (AMD EPYC), summing to 58 s.", "BoltzTraP2, band interpolation and Boltzmann transport (4 atoms, 5 bands, 265 irreducible k-points): 33 s on 4 vCPUs (AMD EPYC).", "Together these used 6.1 vCPU-minutes."]}}